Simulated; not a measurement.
{"formula": "Ti4Fe8GeSi3", "space_group": "R-3m", "property": "Mössbauer parameters", "of": {"nucleus": "57Fe"}, "method": {"name": "r²SCAN", "program": "dft", "known_error": "In our tests its isomer shifts missed 37 measured ones by 0.07 mm/s on average, and its splittings were typically a quarter off, but far more in FeSi, FeP and FeSe and where d orbitals are nearly degenerate."}, "notes": ["The parameters are for atoms at rest. Velocities are for the γ ray of 14.41 keV. The splitting has the sign of eQVzz, for the excited level's tabulated quadrupole moment Q of +160 mb (Stone, IAEA, INDC(NDS)-0833, 2021). A site's number counts its element's sites in the structure's order.", "The isomer shift is against α-iron, at room temperature, from the density at the nucleus by a straight line that is fitted to the measured shifts of 37 sites.", "The remaining notes are on the crystal's structure and ground state.", "r²SCAN puts the magnetic metals Cr, Fe and Co too low in energy beside many of their compounds, so one that has been made can seem unstable, most of all where that element is among its competing phases.", "In an intermetallic compound, boride, carbide or silicide of a transition metal, the gap in r²SCAN can be too wide as well as too narrow."], "values": {"sites": {"Fe1": {"isomer_shift_mm_per_s": 0.14, "quadrupole_splitting_mm_per_s": 0.06, "Vzz_1e21_V_per_m2": 0.38, "asymmetry": 0, "Vzz_axis": "along c (along its bonds to Ge and Ti)"}, "Fe2": {"isomer_shift_mm_per_s": 0.12, "quadrupole_splitting_mm_per_s": -0.01, "Vzz_1e21_V_per_m2": -0.081, "asymmetry": 0, "Vzz_axis": "along c (along its bonds to Si and Ti)"}, "Fe3": {"isomer_shift_mm_per_s": 0.19, "quadrupole_splitting_mm_per_s": -0.02, "Vzz_1e21_V_per_m2": -0.13, "asymmetry": 0, "Vzz_axis": "along c (along its bonds to Si and Ti)"}, "Fe4": {"isomer_shift_mm_per_s": 0.12, "quadrupole_splitting_mm_per_s": -0.01, "Vzz_1e21_V_per_m2": -0.074, "asymmetry": 0, "Vzz_axis": "along c (along its bonds to Si and Ti)"}}, "mean_isomer_shift_mm_per_s": 0.14}, "structure": {"cell": {"a": 4.007, "c": 39.273}, "sites": [["Ti", "6c", 0, 0, 0.1253], ["Ti", "6c", 0, 0, 0.3756], ["Fe", "6c", 0, 0, 0.0636], ["Fe", "6c", 0, 0, 0.1874], ["Fe", "6c", 0, 0, 0.3116], ["Fe", "6c", 0, 0, 0.4378], ["Ge", "3a", 0, 0, 0], ["Si", "3b", 0, 0, 0.5], ["Si", "6c", 0, 0, 0.2495]], "relaxed_in": "r²SCAN", "starting_structure": "a guess, made by putting other elements into another crystal's structure, and relaxing or resizing it with learned potentials"}, "ground_state": {"method": "r²SCAN", "program": "dft", "energy_above_hull_meV_per_atom": 25, "magnetic_order": "none"}, "notes_on_the_results": {"notes": ["By Löwdin's projections, Fe1's d orbitals hold 7.10 electrons, and dxy + dx²−y² − (dxz + dyz)/2 − dz² is −0.01, with z along the axis of Vzz; Fe2's d orbitals hold 7.10 electrons, and dxy + dx²−y² − (dxz + dyz)/2 − dz² is 0.00, with z along the axis of Vzz; Fe3's d orbitals hold 7.11 electrons, and dxy + dx²−y² − (dxz + dyz)/2 − dz² is +0.01, with z along the axis of Vzz. These counts move charge from anions to cations, so they compare only between sites with like neighbours, and to about 0.03 electron. A positive imbalance makes Vzz more positive, but uneven p orbitals, which aren't counted, often outweigh it."]}, "run_times": {"this_property": ["r²SCAN single point with electric field gradients (16 atoms, 256 k-points): 23 s on 4 vCPUs (AMD EPYC).", "r²SCAN single point (16 atoms, 256 k-points): 34 s on 4 vCPUs (AMD EPYC).", "Together these used 3.8 vCPU-minutes."]}}